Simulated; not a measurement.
{"formula": "C30H25BBr3N6Tl", "space_group": "R3", "property": "orbital make-up of the electronic states", "method": {"name": "r²SCAN+rVV10, with Löwdin's projections of the states", "program": "our DFT code", "known_error": "In our tests on 61 crystals, our DFT code and VASP agreed within 0.05 eV on a centre and 1 point on a share nine times in ten, but another choice of orbitals often changes a share by 10 to 60% of itself, and typically moves a centre by 0.1 eV, or by 0.3 for an early metal's d and 0.7 for a metal's p."}, "notes": ["Our DFT code projects the states on free atoms' orbitals, made orthogonal by Löwdin's method, and our own script averages over energy, so counts and shares are approximate.", "A shell's centre is the mean energy of the middle 80% of its filled states, over all its element's atoms, and its marks are the means around their 10% and 90% points. Its count includes its share of the bonds, so a formally empty shell has one too.", "What a shell has below the lowest energy that is counted, as in the 2s bands of N, O and F, is left out, so its count can be short.", "Energies are from the valence-band top, and states are counted down to −12 eV, or −17 for Tl 6s. A shell may have gaps between its marks, so its centre is a mean and needn't be a level. Weight in a distant band can pull a mark far out, and the centre too.", "The shares of the highest filled and the lowest empty state are means over any states that are degenerate with them. Those within 0.3 eV can differ, since a flatter band nearby can outweigh that state.", "The rest of the states lies in shells that aren't named, such as most elements' outer s, or in no orbital, as between the atoms.", "These states are calculated without spin–orbit coupling, which would split Br 4p and Tl 6p.", "The remaining notes are on the crystal's structure and ground state.", "Without spin–orbit coupling, the gap in r²SCAN+rVV10 of a halide of Tl or Pb is typically about 10% too narrow."], "structure": {"cell": {"a": 17.926, "c": 7.891}, "sites": [["Tl", "3a", 0, 0, -0.0019], ["B", "3a", 0, 0, 0.4569], ["C", "9b", 0.0966, 0.4161, 0.4807], ["C", "9b", 0.107, 0.351, 0.4086], ["C", "9b", 0.138, 0.4547, 0.6314], ["C", "9b", 0.1586, 0.1472, 0.641], ["C", "9b", 0.1614, 0.1185, 0.4662], ["C", "9b", 0.1596, 0.3252, 0.4882], ["C", "9b", 0.1624, 0.7988, 0.639], ["C", "9b", 0.184, 0.7457, 0.0162], ["C", "9b", 0.1965, 0.0963, 0.2053], ["C", "9b", 0.1908, 0.4288, 0.713], ["N", "9b", 0.0934, 0.0509, 0.391], ["N", "9b", 0.114, 0.0369, 0.2337], ["H", "3a", 0, 0, 0.6088], ["H", "9b", 0.0123, 0.4202, 0.9577], ["H", "9b", 0.0425, 0.2054, 0.0227], ["H", "9b", 0.0578, 0.5602, 0.0979], ["H", "9b", 0.0475, 0.2778, 0.7535], ["H", "9b", 0.0541, 0.8951, 0.6583], ["H", "9b", 0.101, 0.7578, 0.6991], ["H", "9b", 0.1272, 0.679, 0.336], ["H", "9b", 0.1516, 0.0985, 0.7331], ["Br", "9b", 0.0925, 0.7661, 0.0564]], "relaxed_in": "r²SCAN+rVV10", "starting_structure": "a measured one from the Crystallography Open Database"}, "values": {"filled_shells": {"Tl 6s": {"electrons_per_atom": 1.9, "centre_eV": -3.07, "lower_mark_eV": -5.8, "upper_mark_eV": -0.7}, "Tl 6p": {"electrons_per_atom": 0.7, "centre_eV": -2.06, "lower_mark_eV": -5.7, "upper_mark_eV": -0.6}, "B 2p": {"electrons_per_atom": 1.8, "centre_eV": -4.78, "lower_mark_eV": -8.7, "upper_mark_eV": -2.6}, "C 2p": {"electrons_per_atom": 2.8, "centre_eV": -4.65, "lower_mark_eV": -9.1, "upper_mark_eV": -0.9}, "N 2p": {"electrons_per_atom": 3.3, "centre_eV": -4.61, "lower_mark_eV": -9.5, "upper_mark_eV": -0.5}, "H 1s": {"electrons_per_atom": 0.7, "centre_eV": -5.22, "lower_mark_eV": -9.0, "upper_mark_eV": -2.9}, "Br 4p": {"electrons_per_atom": 5.0, "centre_eV": -2.7, "lower_mark_eV": -5.8, "upper_mark_eV": -0.8}}, "shares_within_0.3_eV_of_the_valence_band_top_percent": {"C 2p": 60, "N 2p": 19, "Br 4p": 17, "H 1s": 2, "Tl 6s": 1, "the rest": 1}, "shares_within_0.3_eV_of_the_conduction_band_bottom_percent": {"C 2p": 66, "N 2p": 19, "Tl 6p": 6, "H 1s": 1, "the rest": 6}, "shares_of_the_highest_filled_state_percent": {"C 2p": 57, "N 2p": 19, "Br 4p": 19, "H 1s": 2, "Tl 6s": 1, "the rest": 1}, "shares_of_the_lowest_empty_state_percent": {"C 2p": 63, "N 2p": 22, "Tl 6p": 5, "H 1s": 2, "B 2p": 1, "the rest": 7}}, "ground_state": {"method": "r²SCAN+rVV10", "program": "our DFT code", "energy_above_hull_meV_per_atom": 272, "magnetic_order": "none"}, "notes_on_the_results": {"notes": ["The remaining notes are on the crystal's structure and ground state.", "Its volume ends 6% smaller than in the measured structure from which it began. The calculation leaves out thermal and zero-point expansion."]}, "run_times": {"this_property": ["Our DFT code, r²SCAN+rVV10 single point with density of states (66 atoms, 4×4×4 k-mesh, 8×8×8 k-mesh for the density of states): 6.1 min on 16 vCPUs (Intel Xeon)."]}}